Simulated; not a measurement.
{"material": "amorphous La₀.₈Ta₀.₂O₁.₇ on 4H-SiC", "family": "amorphous insulators on GaN and silicon carbide", "design": {"channel": "4H-SiC", "host": "La", "guest": "Ta", "share": 0.2, "nitrogen": 0}, "what": "one periodic stack of partly crystallised La₀.₈Ta₀.₂O₁.₇ and 4H-SiC(0001), with two interfaces", "formula": "La24Ta6C120H24O63Si120", "method": "Quenched from the melt with the learned potential PET-MAD, and partly relaxed in r²SCAN with the channel's inner planes held. The barriers use this stack's line-up, HSE06 edges for the channel, and dielectric-dependent PBE0 edges for the vibrating glass. The channel is two mirrored halves, whose backs are capped with hydrogen and face each other across a gap.", "check_against_measurements": {"summary": "Barriers for holes were compared with 18 photoemission values from three groups, mostly of simple oxides on GaN. A change of insulator within one group's values was 0.63 eV off, against 1.03 eV for predicting no change, but among the metal oxides alone it was hardly better than predicting no change. Barriers for electrons failed the same check (1.6 eV off, no better than no change), and oxynitrides, the interface's own dipole and the other properties are unchecked.", "properties": {"barrier for holes": {"bar": "missed, with an error in a change of 0.63 eV, where 0.5 was allowed and predicting no change gives 1.03", "least_change_taken_as_resolved": "0.65 eV"}}, "failed": {"barrier for electrons": "an error in a change of 1.63 eV, against a bar of 0.50 and 1.60 for predicting no change"}}, "known_limit": "Against 12 measured cases on GaN and SiC, ten of this method's conduction edges were within about 0.8 eV, as often high as low. MgO's was about 3 eV too low, and that of an oxide of Al and Ti 1.5 eV too high. So a change in the barrier for electrons between insulators was no better than predicting none.", "caveats": ["By our own rule, a cell is partly crystallised if its cations' strongest Bragg peak is over half a perfect crystal's. Glassy ones have 0.15 to 0.4 of it, and some lie between.", "The hybrid's gaps of these glasses can miss those of real films by about 2 eV either way. Silica's is 9.9 eV against a measured 8.9 (Afanas'ev and Stesmans, 2000), and MgO's barriers on GaN are 2.3 eV for holes and 0.1 for electrons, against a measured 1.2 and 2.8 (Supardan and colleagues, 2019)."], "quench_ps": 13.8, "partly_crystallised": true, "strongest_bragg_peak_of_the_cations": 0.501, "barriers_ev": {"electrons": -0.098, "holes": 2.445}, "r2scan_gap_at_one_k_point_ev": 2.369, "largest_force_left_ev_angstrom": 0.263, "structure_from_learned_potential": {"lattice_angstrom": [[9.228, 5.328, 0.0], [-9.228, 5.328, 0.0], [0.0, 0.0, 44.918]], "sites_fractional": [["Si", 0.9984, 0.5062, 0.6108], ["Si", 0.1715, 0.8358, 0.6102], ["Si", 0.9994, 0.002, 0.6102], ["Si", 0.1706, 0.3314, 0.61], ["Si", 0.33, 0.6638, 0.6105], ["Si", 0.3359, 0.167, 0.608], ["Si", 0.498, 0.5017, 0.6081], ["Si", 0.6676, 0.8388, 0.6103], ["Si", 0.5039, 0.0089, 0.6102], ["Si", 0.6658, 0.3399, 0.6104], ["Si", 0.8269, 0.6663, 0.6105], ["Si", 0.8356, 0.1706, 0.6114], ["C", 0.1663, 0.6676, 0.5961], ["C", 0.3355, 0.0003, 0.5951], ["C", 0.1662, 0.1651, 0.5954], ["C", 0.3319, 0.5002, 0.5956], ["C", 0.4987, 0.8357, 0.5974], ["C", 0.5009, 0.3365, 0.595], ["C", 0.6655, 0.671, 0.5959], ["C", 0.8341, 0.0042, 0.5962], ["C", 0.6709, 0.1738, 0.5969], ["C", 0.8324, 0.5037, 0.5962], ["C", 0.9993, 0.8331, 0.5978], ["C", 0.0024, 0.3375, 0.5979], ["Si", 0.1665, 0.6667, 0.5542], ["Si", 0.3336, 0.9995, 0.5537], ["Si", 0.1662, 0.1662, 0.5538], ["Si", 0.3327, 0.4999, 0.5538], ["Si", 0.4995, 0.8336, 0.5546], ["Si", 0.5004, 0.3339, 0.5535], ["Si", 0.6667, 0.6677, 0.5539], ["Si", 0.8335, 0.001, 0.5542], ["Si", 0.6676, 0.1681, 0.5544], ["Si", 0.8332, 0.5006, 0.5541], ["Si", 0.9998, 0.8331, 0.5547], ["Si", 0.0002, 0.334, 0.5548], ["C", 0.1667, 0.5, 0.5401], ["C", 0.3333, 0.8333, 0.5401], ["C", 0.1667, 1.0, 0.5401], ["C", 0.3333, 0.3333, 0.5401], ["C", 0.5, 0.6667, 0.5401], ["C", 0.5, 0.1667, 0.5401], ["C", 0.6667, 0.5, 0.5401], ["C", 0.8333, 0.8333, 0.5401], ["C", 0.6667, 1.0, 0.5401], ["C", 0.8333, 0.3333, 0.5401], ["C", 0.0, 0.6667, 0.5401], ["C", 0.0, 0.1667, 0.5401], ["Si", 0.1667, 0.5, 0.498], ["Si", 0.3333, 0.8333, 0.498], ["Si", 0.1667, 1.0, 0.498], ["Si", 0.3333, 0.3333, 0.498], ["Si", 0.5, 0.6667, 0.498], ["Si", 0.5, 0.1667, 0.498], ["Si", 0.6667, 0.5, 0.498], ["Si", 0.8333, 0.8333, 0.498], ["Si", 0.6667, 1.0, 0.498], ["Si", 0.8333, 0.3333, 0.498], ["Si", 0.0, 0.6667, 0.498], ["Si", 0.0, 0.1667, 0.498], ["C", 0.1667, 0.6667, 0.4839], ["C", 0.3333, 0.0, 0.4839], ["C", 0.1667, 0.1667, 0.4839], ["C", 0.3333, 0.5, 0.4839], ["C", 0.5, 0.8333, 0.4839], ["C", 0.5, 0.3333, 0.4839], ["C", 0.6667, 0.6667, 0.4839], ["C", 0.8333, 0.0, 0.4839], ["C", 0.6667, 0.1667, 0.4839], ["C", 0.8333, 0.5, 0.4839], ["C", 0.0, 0.8333, 0.4839], ["C", 0.0, 0.3333, 0.4839], ["Si", 0.1667, 0.6667, 0.4419], ["Si", 0.3333, 0.0, 0.4419], ["Si", 0.1667, 0.1667, 0.4419], ["Si", 0.3333, 0.5, 0.4419], ["Si", 0.5, 0.8333, 0.4419], ["Si", 0.5, 0.3333, 0.4419], ["Si", 0.6667, 0.6667, 0.4419], ["Si", 0.8333, 0.0, 0.4419], ["Si", 0.6667, 0.1667, 0.4419], ["Si", 0.8333, 0.5, 0.4419], ["Si", 0.0, 0.8333, 0.4419], ["Si", 0.0, 0.3333, 0.4419], ["C", 1.0, 0.5, 0.428], ["C", 0.1667, 0.8333, 0.428], ["C", 0.0, 0.0, 0.428], ["C", 0.1667, 0.3333, 0.428], ["C", 0.3333, 0.6667, 0.428], ["C", 0.3333, 0.1667, 0.428], ["C", 0.5, 0.5, 0.428], ["C", 0.6667, 0.8333, 0.428], ["C", 0.5, 1.0, 0.428], ["C", 0.6667, 0.3333, 0.428], ["C", 0.8333, 0.6667, 0.428], ["C", 0.8333, 0.1667, 0.428], ["Si", 1.0, 0.5, 0.3859], ["Si", 0.1667, 0.8333, 0.3859], ["Si", 0.0, 0.0, 0.3859], ["Si", 0.1667, 0.3333, 0.3859], ["Si", 0.3333, 0.6667, 0.3859], ["Si", 0.3333, 0.1667, 0.3859], ["Si", 0.5, 0.5, 0.3859], ["Si", 0.6667, 0.8333, 0.3859], ["Si", 0.5, 1.0, 0.3859], ["Si", 0.6667, 0.3333, 0.3859], ["Si", 0.8333, 0.6667, 0.3859], ["Si", 0.8333, 0.1667, 0.3859], ["C", 0.1667, 0.6667, 0.3718], ["C", 0.3333, 0.0, 0.3718], ["C", 0.1667, 0.1667, 0.3718], ["C", 0.3333, 0.5, 0.3718], ["C", 0.5, 0.8333, 0.3718], ["C", 0.5, 0.3333, 0.3718], ["C", 0.6667, 0.6667, 0.3718], ["C", 0.8333, 0.0, 0.3718], ["C", 0.6667, 0.1667, 0.3718], ["C", 0.8333, 0.5, 0.3718], ["C", 0.0, 0.8333, 0.3718], ["C", 0.0, 0.3333, 0.3718], ["H", 0.1667, 0.6667, 0.348], ["H", 0.3333, 0.0, 0.348], ["H", 0.1667, 0.1667, 0.348], ["H", 0.3333, 0.5, 0.348], ["H", 0.5, 0.8333, 0.348], ["H", 0.5, 0.3333, 0.348], ["H", 0.6667, 0.6667, 0.348], ["H", 0.8333, 0.0, 0.348], ["H", 0.6667, 0.1667, 0.348], ["H", 0.8333, 0.5, 0.348], ["H", 0.0, 0.8333, 0.348], ["H", 0.0, 0.3333, 0.348], ["Si", 0.0056, 0.5008, 0.0008], ["Si", 0.1667, 0.835, 0.0003], ["Si", 0.9931, 0.9964, 0.0008], ["Si", 0.1624, 0.327, 0.0002], ["Si", 0.3333, 0.6721, 0.0002], ["Si", 0.3296, 0.1652, 0.0], ["Si", 0.4999, 0.4992, 0.9995], ["Si", 0.6654, 0.8309, 0.9997], ["Si", 0.4981, 0.0002, 0.9991], ["Si", 0.6685, 0.3355, 0.9989], ["Si", 0.8381, 0.664, 0.0], ["Si", 0.8347, 0.1717, 0.9995], ["C", 0.1681, 0.67, 0.0145], ["C", 0.3336, 0.001, 0.0138], ["C", 0.1636, 0.163, 0.0144], ["C", 0.3318, 0.5006, 0.0124], ["C", 0.5007, 0.8351, 0.0137], ["C", 0.4993, 0.3327, 0.0131], ["C", 0.6681, 0.665, 0.0133], ["C", 0.829, 0.0007, 0.0138], ["C", 0.665, 0.1671, 0.0129], ["C", 0.8352, 0.4976, 0.014], ["C", 0.9999, 0.833, 0.0141], ["C", 0.0009, 0.3326, 0.0146], ["Si", 0.167, 0.6674, 0.0563], ["Si", 0.3335, 0.0003, 0.056], ["Si", 0.1661, 0.166, 0.0562], ["Si", 0.333, 0.5002, 0.0555], ["Si", 0.5003, 0.8339, 0.056], ["Si", 0.5001, 0.3333, 0.0557], ["Si", 0.6669, 0.6663, 0.0557], ["Si", 0.8323, 0.0003, 0.0559], ["Si", 0.6663, 0.1667, 0.0556], ["Si", 0.8334, 0.4993, 0.056], ["Si", 0.0001, 0.8331, 0.0561], ["Si", 1.0, 0.3329, 0.0563], ["C", 0.1667, 0.5, 0.0699], ["C", 0.3333, 0.8333, 0.0699], ["C", 0.1667, 1.0, 0.0699], ["C", 0.3333, 0.3333, 0.0699], ["C", 0.5, 0.6667, 0.0699], ["C", 0.5, 0.1667, 0.0699], ["C", 0.6667, 0.5, 0.0699], ["C", 0.8333, 0.8333, 0.0699], ["C", 0.6667, 1.0, 0.0699], ["C", 0.8333, 0.3333, 0.0699], ["C", 0.0, 0.6667, 0.0699], ["C", 0.0, 0.1667, 0.0699], ["Si", 0.1667, 0.5, 0.1121], ["Si", 0.3333, 0.8333, 0.1121], ["Si", 0.1667, 1.0, 0.1121], ["Si", 0.3333, 0.3333, 0.1121], ["Si", 0.5, 0.6667, 0.1121], ["Si", 0.5, 0.1667, 0.1121], ["Si", 0.6667, 0.5, 0.1121], ["Si", 0.8333, 0.8333, 0.1121], ["Si", 0.6667, 1.0, 0.1121], ["Si", 0.8333, 0.3333, 0.1121], ["Si", 0.0, 0.6667, 0.1121], ["Si", 0.0, 0.1667, 0.1121], ["C", 0.1667, 0.6667, 0.1261], ["C", 0.3333, 0.0, 0.1261], ["C", 0.1667, 0.1667, 0.1261], ["C", 0.3333, 0.5, 0.1261], ["C", 0.5, 0.8333, 0.1261], ["C", 0.5, 0.3333, 0.1261], ["C", 0.6667, 0.6667, 0.1261], ["C", 0.8333, 0.0, 0.1261], ["C", 0.6667, 0.1667, 0.1261], ["C", 0.8333, 0.5, 0.1261], ["C", 0.0, 0.8333, 0.1261], ["C", 0.0, 0.3333, 0.1261], ["Si", 0.1667, 0.6667, 0.1682], ["Si", 0.3333, 0.0, 0.1682], ["Si", 0.1667, 0.1667, 0.1682], ["Si", 0.3333, 0.5, 0.1682], ["Si", 0.5, 0.8333, 0.1682], ["Si", 0.5, 0.3333, 0.1682], ["Si", 0.6667, 0.6667, 0.1682], ["Si", 0.8333, 0.0, 0.1682], ["Si", 0.6667, 0.1667, 0.1682], ["Si", 0.8333, 0.5, 0.1682], ["Si", 0.0, 0.8333, 0.1682], ["Si", 0.0, 0.3333, 0.1682], ["C", 1.0, 0.5, 0.1821], ["C", 0.1667, 0.8333, 0.1821], ["C", 0.0, 0.0, 0.1821], ["C", 0.1667, 0.3333, 0.1821], ["C", 0.3333, 0.6667, 0.1821], ["C", 0.3333, 0.1667, 0.1821], ["C", 0.5, 0.5, 0.1821], ["C", 0.6667, 0.8333, 0.1821], ["C", 0.5, 1.0, 0.1821], ["C", 0.6667, 0.3333, 0.1821], ["C", 0.8333, 0.6667, 0.1821], ["C", 0.8333, 0.1667, 0.1821], ["Si", 1.0, 0.5, 0.2242], ["Si", 0.1667, 0.8333, 0.2242], ["Si", 0.0, 0.0, 0.2242], ["Si", 0.1667, 0.3333, 0.2242], ["Si", 0.3333, 0.6667, 0.2242], ["Si", 0.3333, 0.1667, 0.2242], ["Si", 0.5, 0.5, 0.2242], ["Si", 0.6667, 0.8333, 0.2242], ["Si", 0.5, 1.0, 0.2242], ["Si", 0.6667, 0.3333, 0.2242], ["Si", 0.8333, 0.6667, 0.2242], ["Si", 0.8333, 0.1667, 0.2242], ["C", 0.1667, 0.6667, 0.2383], ["C", 0.3333, 0.0, 0.2383], ["C", 0.1667, 0.1667, 0.2383], ["C", 0.3333, 0.5, 0.2383], ["C", 0.5, 0.8333, 0.2383], ["C", 0.5, 0.3333, 0.2383], ["C", 0.6667, 0.6667, 0.2383], ["C", 0.8333, 0.0, 0.2383], ["C", 0.6667, 0.1667, 0.2383], ["C", 0.8333, 0.5, 0.2383], ["C", 0.0, 0.8333, 0.2383], ["C", 0.0, 0.3333, 0.2383], ["H", 0.1667, 0.6667, 0.2621], ["H", 0.3333, 0.0, 0.2621], ["H", 0.1667, 0.1667, 0.2621], ["H", 0.3333, 0.5, 0.2621], ["H", 0.5, 0.8333, 0.2621], ["H", 0.5, 0.3333, 0.2621], ["H", 0.6667, 0.6667, 0.2621], ["H", 0.8333, 0.0, 0.2621], ["H", 0.6667, 0.1667, 0.2621], ["H", 0.8333, 0.5, 0.2621], ["H", 0.0, 0.8333, 0.2621], ["H", 0.0, 0.3333, 0.2621], ["O", 0.9506, 0.5553, 0.8237], ["O", 0.8489, 0.6558, 0.9639], ["La", 0.594, 0.0367, 0.7663], ["O", 0.8361, 0.1877, 0.963], ["O", 0.8122, 0.5583, 0.8952], ["La", 0.0876, 0.4156, 0.6782], ["O", 0.3345, 0.689, 0.9631], ["O", 0.1205, 0.5481, 0.77], ["O", 0.2287, 0.9936, 0.7877], ["O", 0.2402, 0.4328, 0.7299], ["La", 0.6911, 0.0097, 0.9312], ["O", 0.784, 0.9855, 0.7606], ["O", 0.2348, 0.9413, 0.703], ["O", 0.5162, 0.0282, 0.6465], ["O", 0.5036, 0.4734, 0.8999], ["O", 0.3434, 0.1624, 0.6434], ["La", 0.9979, 0.725, 0.6817], ["La", 0.2279, 0.4268, 0.861], ["Ta", 0.6248, 0.5053, 0.6751], ["O", 0.7507, 0.0344, 0.8542], ["O", 0.9919, 0.5168, 0.6475], ["O", 0.9913, 0.004, 0.647], ["O", 0.1795, 0.8421, 0.9636], ["O", 0.8306, 0.903, 0.9044], ["O", 0.3039, 0.6552, 0.8377], ["O", 0.0803, 0.2657, 0.8266], ["La", 0.0342, 0.6611, 0.87], ["O", 0.1699, 0.6658, 0.9128], ["O", 0.2146, 0.1332, 0.7385], ["O", 0.6681, 0.5449, 0.7653], ["O", 0.8399, 0.1678, 0.6489], ["O", 0.4975, 0.4961, 0.9624], ["La", 0.5049, 0.6969, 0.8127], ["O", 0.3208, 0.1615, 0.9633], ["O", 0.4597, 0.2041, 0.854], ["O", 0.902, 0.3363, 0.7203], ["La", 0.7038, 0.6603, 0.9309], ["La", 0.8349, 0.4571, 0.757], ["O", 0.1586, 0.3103, 0.9638], ["Ta", 0.8199, 0.9103, 0.8632], ["La", 0.9853, 0.2106, 0.7496], ["La", 0.2341, 0.1138, 0.8312], ["O", 0.6721, 0.3408, 0.9619], ["O", 0.3119, 0.9871, 0.9114], ["O", 0.0241, 0.5027, 0.9651], ["La", 0.8834, 0.4072, 0.9274], ["La", 0.6078, 0.4575, 0.8574], ["O", 0.6821, 0.8584, 0.6469], ["O", 0.4657, 0.8458, 0.908], ["O", 0.6645, 0.3575, 0.6469], ["O", 0.8024, 0.6524, 0.6475], ["O", 0.1954, 0.6467, 0.7061], ["O", 0.4571, 0.6953, 0.7589], ["O", 0.1815, 0.3213, 0.6462], ["O", 0.6545, 0.1875, 0.9034], ["La", 0.7382, 0.7647, 0.7405], ["O", 0.1825, 0.8346, 0.6466], ["O", 0.2312, 0.8985, 0.8472], ["La", 0.3948, 0.8443, 0.677], ["O", 0.5029, 0.5053, 0.6445], ["O", 0.6913, 0.7279, 0.8479], ["O", 0.2001, 0.2686, 0.9013], ["O", 0.4919, 0.9215, 0.8106], ["O", 0.6592, 0.8214, 0.9631], ["O", 0.6732, 0.9962, 0.6991], ["O", 0.002, 0.9593, 0.8511], ["O", 0.0034, 0.7919, 0.7441], ["Ta", 0.1932, 0.944, 0.7447], ["O", 0.4249, 0.4593, 0.8298], ["La", 0.4933, 0.2438, 0.9262], ["Ta", 0.2658, 0.613, 0.7423], ["O", 0.3194, 0.6514, 0.6469], ["O", 0.7833, 0.5132, 0.7006], ["O", 0.595, 0.2434, 0.7428], ["O", 0.4897, 0.3198, 0.6928], ["La", 0.3058, 0.4824, 0.9341], ["O", 0.5713, 0.5909, 0.7059], ["O", 0.4883, 0.9924, 0.9618], ["O", 0.8172, 0.2539, 0.7822], ["La", 0.1222, 0.06, 0.9284], ["O", 0.8598, 0.8592, 0.6962], ["O", 0.9899, 0.155, 0.6975], ["La", 0.2093, 0.7636, 0.8053], ["Ta", 0.8254, 0.9957, 0.6757], ["La", 0.2114, 0.1465, 0.6801], ["O", 0.9739, 0.986, 0.9649], ["La", 0.6817, 0.2357, 0.6885], ["O", 0.3104, 0.8458, 0.7523], ["Ta", 0.3079, 0.8281, 0.9341], ["La", 0.8853, 0.2967, 0.8326], ["O", 0.0059, 0.4239, 0.8757], ["La", 0.4735, 0.9938, 0.865], ["La", 0.4619, 0.3738, 0.7413]]}, "structure_after_r2scan": {"lattice_angstrom": [[9.228, 5.328, 0.0], [-9.228, 5.328, 0.0], [0.0, 0.0, 44.918]], "sites_fractional": [["Si", 0.9993, 0.5039, 0.611], ["Si", 0.1715, 0.8347, 0.6102], ["Si", 1.0, 0.0006, 0.6097], ["Si", 0.172, 0.3297, 0.61], ["Si", 0.3306, 0.6628, 0.6105], ["Si", 0.3364, 0.1661, 0.6079], ["Si", 0.4988, 0.5003, 0.6084], ["Si", 0.6679, 0.8369, 0.6102], ["Si", 0.5036, 0.0068, 0.6104], ["Si", 0.6662, 0.3373, 0.6102], ["Si", 0.8276, 0.6641, 0.6106], ["Si", 0.836, 0.1686, 0.6115], ["C", 0.1665, 0.6663, 0.5962], ["C", 0.3358, 0.9995, 0.5952], ["C", 0.1668, 0.1639, 0.5952], ["C", 0.333, 0.4993, 0.5957], ["C", 0.4993, 0.8344, 0.5975], ["C", 0.5015, 0.3355, 0.595], ["C", 0.6661, 0.6694, 0.5961], ["C", 0.8342, 0.0026, 0.5962], ["C", 0.671, 0.1716, 0.597], ["C", 0.8331, 0.5016, 0.5963], ["C", 0.9992, 0.8317, 0.5977], ["C", 0.003, 0.3355, 0.5981], ["Si", 0.1665, 0.6664, 0.5543], ["Si", 0.3337, 0.9992, 0.5538], ["Si", 0.1664, 0.166, 0.5537], ["Si", 0.3329, 0.4998, 0.5539], ["Si", 0.4995, 0.8333, 0.5546], ["Si", 0.5005, 0.3337, 0.5536], ["Si", 0.6667, 0.6674, 0.554], ["Si", 0.8334, 0.0008, 0.5541], ["Si", 0.6677, 0.1677, 0.5545], ["Si", 0.8334, 0.5004, 0.5542], ["Si", 0.9997, 0.8326, 0.5546], ["Si", 0.0004, 0.3337, 0.5548], ["C", 0.1667, 0.5, 0.5401], ["C", 0.3333, 0.8333, 0.5401], ["C", 0.1667, 1.0, 0.5401], ["C", 0.3333, 0.3333, 0.5401], ["C", 0.5, 0.6667, 0.5401], ["C", 0.5, 0.1667, 0.5401], ["C", 0.6667, 0.5, 0.5401], ["C", 0.8333, 0.8333, 0.5401], ["C", 0.6667, 1.0, 0.5401], ["C", 0.8333, 0.3333, 0.5401], ["C", 0.0, 0.6667, 0.5401], ["C", 0.0, 0.1667, 0.5401], ["Si", 0.1667, 0.5, 0.498], ["Si", 0.3333, 0.8333, 0.498], ["Si", 0.1667, 1.0, 0.498], ["Si", 0.3333, 0.3333, 0.498], ["Si", 0.5, 0.6667, 0.498], ["Si", 0.5, 0.1667, 0.498], ["Si", 0.6667, 0.5, 0.498], ["Si", 0.8333, 0.8333, 0.498], ["Si", 0.6667, 1.0, 0.498], ["Si", 0.8333, 0.3333, 0.498], ["Si", 0.0, 0.6667, 0.498], ["Si", 0.0, 0.1667, 0.498], ["C", 0.1667, 0.6667, 0.4839], ["C", 0.3333, 0.0, 0.4839], ["C", 0.1667, 0.1667, 0.4839], ["C", 0.3333, 0.5, 0.4839], ["C", 0.5, 0.8333, 0.4839], ["C", 0.5, 0.3333, 0.4839], ["C", 0.6667, 0.6667, 0.4839], ["C", 0.8333, 0.0, 0.4839], ["C", 0.6667, 0.1667, 0.4839], ["C", 0.8333, 0.5, 0.4839], ["C", 0.0, 0.8333, 0.4839], ["C", 0.0, 0.3333, 0.4839], ["Si", 0.1667, 0.6667, 0.4419], ["Si", 0.3333, 0.0, 0.4419], ["Si", 0.1667, 0.1667, 0.4419], ["Si", 0.3333, 0.5, 0.4419], ["Si", 0.5, 0.8333, 0.4419], ["Si", 0.5, 0.3333, 0.4419], ["Si", 0.6667, 0.6667, 0.4419], ["Si", 0.8333, 0.0, 0.4419], ["Si", 0.6667, 0.1667, 0.4419], ["Si", 0.8333, 0.5, 0.4419], ["Si", 0.0, 0.8333, 0.4419], ["Si", 0.0, 0.3333, 0.4419], ["C", 1.0, 0.5, 0.428], ["C", 0.1667, 0.8333, 0.428], ["C", 0.0, 0.0, 0.428], ["C", 0.1667, 0.3333, 0.428], ["C", 0.3333, 0.6667, 0.428], ["C", 0.3333, 0.1667, 0.428], ["C", 0.5, 0.5, 0.428], ["C", 0.6667, 0.8333, 0.428], ["C", 0.5, 1.0, 0.428], ["C", 0.6667, 0.3333, 0.428], ["C", 0.8333, 0.6667, 0.428], ["C", 0.8333, 0.1667, 0.428], ["Si", 1.0, 0.5, 0.3859], ["Si", 0.1667, 0.8333, 0.3859], ["Si", 0.0, 0.0, 0.3859], ["Si", 0.1667, 0.3333, 0.3859], ["Si", 0.3333, 0.6667, 0.3859], ["Si", 0.3333, 0.1667, 0.3859], ["Si", 0.5, 0.5, 0.3859], ["Si", 0.6667, 0.8333, 0.3859], ["Si", 0.5, 1.0, 0.3859], ["Si", 0.6667, 0.3333, 0.3859], ["Si", 0.8333, 0.6667, 0.3859], ["Si", 0.8333, 0.1667, 0.3859], ["C", 0.1667, 0.6667, 0.3718], ["C", 0.3333, 0.0, 0.3718], ["C", 0.1667, 0.1667, 0.3718], ["C", 0.3333, 0.5, 0.3718], ["C", 0.5, 0.8333, 0.3718], ["C", 0.5, 0.3333, 0.3718], ["C", 0.6667, 0.6667, 0.3718], ["C", 0.8333, 0.0, 0.3718], ["C", 0.6667, 0.1667, 0.3718], ["C", 0.8333, 0.5, 0.3718], ["C", 0.0, 0.8333, 0.3718], ["C", 0.0, 0.3333, 0.3718], ["H", 0.1667, 0.6667, 0.348], ["H", 0.3333, 0.0, 0.348], ["H", 0.1667, 0.1667, 0.348], ["H", 0.3333, 0.5, 0.348], ["H", 0.5, 0.8333, 0.348], ["H", 0.5, 0.3333, 0.348], ["H", 0.6667, 0.6667, 0.348], ["H", 0.8333, 0.0, 0.348], ["H", 0.6667, 0.1667, 0.348], ["H", 0.8333, 0.5, 0.348], ["H", 0.0, 0.8333, 0.348], ["H", 0.0, 0.3333, 0.348], ["Si", 0.0078, 0.4991, 0.0009], ["Si", 0.1669, 0.8343, 0.0001], ["Si", 0.9934, 0.9971, 0.0003], ["Si", 0.1603, 0.3248, 0.0015], ["Si", 0.3343, 0.671, 0.0008], ["Si", 0.328, 0.1629, 0.9995], ["Si", 0.4944, 0.4968, 0.9982], ["Si", 0.6655, 0.8311, 0.9997], ["Si", 0.4984, 0.9985, 0.0001], ["Si", 0.6628, 0.3329, 0.9993], ["Si", 0.8363, 0.6617, 0.999], ["Si", 0.8338, 0.1726, 0.0006], ["C", 0.1681, 0.6695, 0.0145], ["C", 0.3331, 0.9997, 0.0139], ["C", 0.1633, 0.1613, 0.0147], ["C", 0.3301, 0.4992, 0.0129], ["C", 0.5011, 0.8338, 0.0143], ["C", 0.4959, 0.3321, 0.013], ["C", 0.6663, 0.663, 0.0124], ["C", 0.8293, 0.0008, 0.0138], ["C", 0.6633, 0.1666, 0.0135], ["C", 0.8349, 0.4961, 0.0133], ["C", 0.9987, 0.8315, 0.0133], ["C", 0.0, 0.3319, 0.0156], ["Si", 0.1669, 0.6674, 0.0563], ["Si", 0.3333, 0.0, 0.0559], ["Si", 0.166, 0.1653, 0.0562], ["Si", 0.333, 0.5, 0.0556], ["Si", 0.5004, 0.8336, 0.0561], ["Si", 0.4992, 0.3332, 0.0555], ["Si", 0.6665, 0.6656, 0.0553], ["Si", 0.8324, 0.0003, 0.0559], ["Si", 0.6657, 0.1665, 0.0558], ["Si", 0.8335, 0.4991, 0.0557], ["Si", 0.9998, 0.8328, 0.0557], ["Si", 0.9997, 0.3327, 0.0567], ["C", 0.1667, 0.5, 0.0699], ["C", 0.3333, 0.8333, 0.0699], ["C", 0.1667, 1.0, 0.0699], ["C", 0.3333, 0.3333, 0.0699], ["C", 0.5, 0.6667, 0.0699], ["C", 0.5, 0.1667, 0.0699], ["C", 0.6667, 0.5, 0.0699], ["C", 0.8333, 0.8333, 0.0699], ["C", 0.6667, 1.0, 0.0699], ["C", 0.8333, 0.3333, 0.0699], ["C", 0.0, 0.6667, 0.0699], ["C", 0.0, 0.1667, 0.0699], ["Si", 0.1667, 0.5, 0.1121], ["Si", 0.3333, 0.8333, 0.1121], ["Si", 0.1667, 1.0, 0.1121], ["Si", 0.3333, 0.3333, 0.1121], ["Si", 0.5, 0.6667, 0.1121], ["Si", 0.5, 0.1667, 0.1121], ["Si", 0.6667, 0.5, 0.1121], ["Si", 0.8333, 0.8333, 0.1121], ["Si", 0.6667, 1.0, 0.1121], ["Si", 0.8333, 0.3333, 0.1121], ["Si", 0.0, 0.6667, 0.1121], ["Si", 0.0, 0.1667, 0.1121], ["C", 0.1667, 0.6667, 0.1261], ["C", 0.3333, 0.0, 0.1261], ["C", 0.1667, 0.1667, 0.1261], ["C", 0.3333, 0.5, 0.1261], ["C", 0.5, 0.8333, 0.1261], ["C", 0.5, 0.3333, 0.1261], ["C", 0.6667, 0.6667, 0.1261], ["C", 0.8333, 0.0, 0.1261], ["C", 0.6667, 0.1667, 0.1261], ["C", 0.8333, 0.5, 0.1261], ["C", 0.0, 0.8333, 0.1261], ["C", 0.0, 0.3333, 0.1261], ["Si", 0.1667, 0.6667, 0.1682], ["Si", 0.3333, 0.0, 0.1682], ["Si", 0.1667, 0.1667, 0.1682], ["Si", 0.3333, 0.5, 0.1682], ["Si", 0.5, 0.8333, 0.1682], ["Si", 0.5, 0.3333, 0.1682], ["Si", 0.6667, 0.6667, 0.1682], ["Si", 0.8333, 0.0, 0.1682], ["Si", 0.6667, 0.1667, 0.1682], ["Si", 0.8333, 0.5, 0.1682], ["Si", 0.0, 0.8333, 0.1682], ["Si", 0.0, 0.3333, 0.1682], ["C", 1.0, 0.5, 0.1821], ["C", 0.1667, 0.8333, 0.1821], ["C", 0.0, 0.0, 0.1821], ["C", 0.1667, 0.3333, 0.1821], ["C", 0.3333, 0.6667, 0.1821], ["C", 0.3333, 0.1667, 0.1821], ["C", 0.5, 0.5, 0.1821], ["C", 0.6667, 0.8333, 0.1821], ["C", 0.5, 1.0, 0.1821], ["C", 0.6667, 0.3333, 0.1821], ["C", 0.8333, 0.6667, 0.1821], ["C", 0.8333, 0.1667, 0.1821], ["Si", 1.0, 0.5, 0.2242], ["Si", 0.1667, 0.8333, 0.2242], ["Si", 0.0, 0.0, 0.2242], ["Si", 0.1667, 0.3333, 0.2242], ["Si", 0.3333, 0.6667, 0.2242], ["Si", 0.3333, 0.1667, 0.2242], ["Si", 0.5, 0.5, 0.2242], ["Si", 0.6667, 0.8333, 0.2242], ["Si", 0.5, 1.0, 0.2242], ["Si", 0.6667, 0.3333, 0.2242], ["Si", 0.8333, 0.6667, 0.2242], ["Si", 0.8333, 0.1667, 0.2242], ["C", 0.1667, 0.6667, 0.2383], ["C", 0.3333, 0.0, 0.2383], ["C", 0.1667, 0.1667, 0.2383], ["C", 0.3333, 0.5, 0.2383], ["C", 0.5, 0.8333, 0.2383], ["C", 0.5, 0.3333, 0.2383], ["C", 0.6667, 0.6667, 0.2383], ["C", 0.8333, 0.0, 0.2383], ["C", 0.6667, 0.1667, 0.2383], ["C", 0.8333, 0.5, 0.2383], ["C", 0.0, 0.8333, 0.2383], ["C", 0.0, 0.3333, 0.2383], ["H", 0.1667, 0.6667, 0.2621], ["H", 0.3333, 0.0, 0.2621], ["H", 0.1667, 0.1667, 0.2621], ["H", 0.3333, 0.5, 0.2621], ["H", 0.5, 0.8333, 0.2621], ["H", 0.5, 0.3333, 0.2621], ["H", 0.6667, 0.6667, 0.2621], ["H", 0.8333, 0.0, 0.2621], ["H", 0.6667, 0.1667, 0.2621], ["H", 0.8333, 0.5, 0.2621], ["H", 0.0, 0.8333, 0.2621], ["H", 0.0, 0.3333, 0.2621], ["O", 0.8985, 0.4833, 0.8328], ["O", 0.8426, 0.6464, 0.9625], ["La", 0.6228, 0.0294, 0.7648], ["O", 0.8346, 0.1963, 0.9644], ["O", 0.8487, 0.5762, 0.8947], ["La", 0.0929, 0.4086, 0.6782], ["O", 0.3393, 0.6881, 0.9638], ["O", 0.1319, 0.5506, 0.7713], ["O", 0.2313, 0.9679, 0.7878], ["O", 0.2438, 0.4172, 0.7319], ["La", 0.7078, 0.0206, 0.9322], ["O", 0.8042, 0.9646, 0.7609], ["O", 0.2449, 0.934, 0.7028], ["O", 0.5166, 0.0235, 0.6469], ["O", 0.5328, 0.4765, 0.8943], ["O", 0.3463, 0.1626, 0.6432], ["La", 0.0022, 0.7136, 0.6813], ["La", 0.2972, 0.4172, 0.8616], ["Ta", 0.6262, 0.4963, 0.6748], ["O", 0.7848, 0.036, 0.8556], ["O", 0.9936, 0.5107, 0.6479], ["O", 0.9927, 0.003, 0.6465], ["O", 0.1822, 0.8421, 0.9631], ["O", 0.8238, 0.8906, 0.906], ["O", 0.3509, 0.6359, 0.835], ["O", 0.1348, 0.2482, 0.8273], ["La", 0.0659, 0.6394, 0.87], ["O", 0.1856, 0.6678, 0.9152], ["O", 0.2176, 0.1177, 0.7397], ["O", 0.6784, 0.5357, 0.7661], ["O", 0.841, 0.1644, 0.6493], ["O", 0.4817, 0.4932, 0.961], ["La", 0.5501, 0.6754, 0.8099], ["O", 0.3164, 0.1544, 0.9631], ["O", 0.4725, 0.1967, 0.8539], ["O", 0.911, 0.3309, 0.7197], ["La", 0.6857, 0.6545, 0.9311], ["La", 0.8479, 0.4412, 0.7582], ["O", 0.1481, 0.3059, 0.9654], ["Ta", 0.8481, 0.9067, 0.8652], ["La", 0.003, 0.1947, 0.7487], ["La", 0.2469, 0.0928, 0.8316], ["O", 0.6567, 0.3381, 0.9623], ["O", 0.3217, 0.9864, 0.9112], ["O", 0.0355, 0.4979, 0.9651], ["La", 0.8608, 0.4218, 0.9325], ["La", 0.6662, 0.4511, 0.8548], ["O", 0.683, 0.8553, 0.647], ["O", 0.4831, 0.8548, 0.9092], ["O", 0.6652, 0.3521, 0.6469], ["O", 0.8036, 0.6471, 0.6478], ["O", 0.2066, 0.6367, 0.7063], ["O", 0.4623, 0.6834, 0.7596], ["O", 0.1846, 0.3169, 0.6462], ["O", 0.6663, 0.2013, 0.9032], ["La", 0.7569, 0.7492, 0.739], ["O", 0.1817, 0.835, 0.6466], ["O", 0.2563, 0.8769, 0.8475], ["La", 0.4019, 0.841, 0.6776], ["O", 0.5047, 0.5022, 0.6449], ["O", 0.7409, 0.7317, 0.8453], ["O", 0.2418, 0.2527, 0.905], ["O", 0.5245, 0.9313, 0.8098], ["O", 0.6616, 0.8261, 0.9631], ["O", 0.6806, 0.992, 0.7], ["O", 0.0418, 0.9669, 0.8632], ["O", 0.0119, 0.7742, 0.7423], ["Ta", 0.2016, 0.9284, 0.7448], ["O", 0.4799, 0.4546, 0.8254], ["La", 0.4733, 0.2549, 0.9236], ["Ta", 0.2731, 0.6013, 0.7428], ["O", 0.3213, 0.6508, 0.647], ["O", 0.787, 0.5086, 0.7007], ["O", 0.6124, 0.2356, 0.7439], ["O", 0.4946, 0.3098, 0.6935], ["La", 0.2501, 0.4733, 0.9347], ["O", 0.5743, 0.5816, 0.7059], ["O", 0.4925, 0.9875, 0.9628], ["O", 0.8496, 0.2418, 0.782], ["La", 0.1161, 0.0254, 0.9269], ["O", 0.8699, 0.8552, 0.6948], ["O", 0.9974, 0.1489, 0.6968], ["La", 0.2797, 0.7759, 0.805], ["Ta", 0.8301, 0.9902, 0.6751], ["La", 0.2132, 0.1317, 0.68], ["O", 0.9764, 0.99, 0.9644], ["La", 0.6905, 0.2314, 0.6881], ["O", 0.3325, 0.8442, 0.7508], ["Ta", 0.3258, 0.8378, 0.9354], ["La", 0.9355, 0.2815, 0.8341], ["O", 0.0769, 0.4228, 0.8754], ["La", 0.5032, 0.0046, 0.8669], ["La", 0.4729, 0.3614, 0.7423]]}, "definitions": "The barrier for holes is the channel's valence edge less the insulator's, and that for electrons is the insulator's conduction edge less the channel's. By our own rule, the glass's valence edge passes over one filled level for every 20 anions, which in oxides usually puts it 0.2 to 0.7 eV under the highest, and with nitrogen can put it further. Its conduction edge passes over up to as many empty levels that are spread over fewer than ten atoms.", "run_times": ["r²SCAN and HSE06 on the channel's crystal (8 atoms): 8 s on 16 vCPUs (Intel Xeon).", "melt, quench and vibrations of the glass with PET-MAD, 6 runs (92 atoms): 777 to 932 s each on 4 vCPUs (Intel Xeon).", "r²SCAN relaxation of the glass in the DFT code, 6 runs (92 atoms): 192 to 1,017 s each on 16 vCPUs (AMD EPYC, Intel Xeon).", "levels of the glass in the DFT code, once with HSE06 and twice with dielectric-dependent PBE0, 6 runs (92 atoms): 218 to 322 s each on 16 vCPUs (AMD EPYC).", "melt and quench of the insulator on the channel with PET-MAD, 10 runs (261 atoms): 638 to 2,493 s each on 16 vCPUs (AMD EPYC, Intel Xeon).", "r²SCAN relaxation of the stack in the DFT code, 10 runs (357 atoms): 313 to 777 s each on 16 vCPUs (AMD EPYC, Intel Xeon)."]}